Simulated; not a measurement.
{"formula": "ScMn3B2", "space_group": "P6/mmm", "property": "orbital make-up of the electronic states", "method": {"name": "r²SCAN, with Löwdin's projections of the states", "program": "our DFT code", "known_error": "In our tests on 61 crystals, our DFT code and VASP agreed within 0.05 eV on a centre and 1 point on a share nine times in ten, but another choice of orbitals often changes a share by 10 to 60% of itself, and typically moves a centre by 0.1 eV, or by 0.3 for an early metal's d and 0.7 for a metal's p."}, "notes": ["Our DFT code projects the states on free atoms' orbitals, made orthogonal by Löwdin's method, and our own script averages over energy, so counts and shares are approximate.", "A shell's centre is the mean energy of the middle 80% of its filled states, over all its element's atoms, and its marks are the means around their 10% and 90% points. Its count includes its share of the bonds, so a formally empty shell has one too.", "Energies are from the Fermi level, and states are counted down to −12 eV, or −17 for Sc 3d and B 2p. A shell may have gaps between its marks, so its centre is a mean and needn't be a level. Weight in a distant band can pull a mark far out, and the centre too.", "Densities of states are of both spins, and are converged to about 5%, except beside narrow peaks and in dips. Those at the Fermi level are averaged over about 0.1 eV, so beside a steep edge they take in its tail.", "The rest of the states lies in shells that aren't named, such as most elements' outer s, or in no orbital, as between the atoms. Most metals' empty p shells aren't projected on, so their neighbours' counts and shares take in part of that weight.", "The d shell of Sc is wide enough to take in part of the neighbours' states, so its weight in the filled states and at the Fermi level can be too high.", "The remaining notes are on the crystal's structure and ground state.", "r²SCAN can give a metal moments that are too large, or that the real one lacks, and can choose the wrong order."], "values": {"filled_shells": {"Sc 3d": {"electrons_per_atom": 1.8, "centre_eV": -1.94, "lower_mark_eV": -5.3, "upper_mark_eV": -0.3}, "Mn 3d": {"electrons_per_atom": 5.8, "centre_eV": -2.32, "lower_mark_eV": -4.7, "upper_mark_eV": -0.7}, "B 2p": {"electrons_per_atom": 2.8, "centre_eV": -3.45, "lower_mark_eV": -5.9, "upper_mark_eV": -1.4}}, "states_at_the_fermi_level_per_eV_per_atom": 0.47, "mean_states_per_eV_per_atom_in_ranges_from_the_fermi_level": {"−1.5 to 0 eV": 0.71, "−0.3 to 0 eV": 0.64, "0 to 0.3 eV": 0.4, "0 to 1.5 eV": 0.59}, "shares_at_the_fermi_level_percent": {"Mn 3d": 61, "Sc 3d": 20, "B 2p": 10, "the rest": 9}, "states_at_the_fermi_level_per_eV_per_atom_of_its_element": {"Sc 3d": 0.57, "Mn 3d": 0.57, "B 2p": 0.14}}, "structure": {"cell": {"a": 5.129, "c": 3.004}, "sites": [["Sc", "1a", 0, 0, 0], ["Mn", "3g", 0.5, 0, 0.5], ["B", "2c", "1/3", "2/3", 0]], "relaxed_in": "r²SCAN", "starting_structure": "a calculated one from the Alexandria database"}, "ground_state": {"method": "r²SCAN", "program": "our DFT code", "energy_above_hull_meV_per_atom": 92, "magnetic_order": "ferromagnetic"}, "notes_on_the_results": {"notes": ["Within 1.5 eV of the Fermi level the density of states, per eV and atom and averaged over about 0.1 eV, is highest (1.22) at the lower end of that range. Within 1.5 eV of the Fermi level it is lowest (0.33) at −0.55 eV."]}, "run_times": {"this_property": ["Our DFT code, r²SCAN single point with density of states (6 atoms, 768 k-points, 4,950-point k-mesh for the density of states, spin-polarised): 13 s on 16 vCPUs (Intel Xeon)."]}}